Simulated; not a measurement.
{"formula": "LiIO3", "space_group": "P6_3", "property": "the electronic and static permittivities, Born charges and optical vibrations at Γ", "method": {"name": "the dielectric response, starting from the crystal as relaxed in r²SCANh", "program": "our DFT code", "run_in": "r²SCANh", "as_run": ["Our DFT code calculated the response to a field and the vibrations at Γ by perturbation theory in r²SCANh, for the relaxed crystal. The force constants come from a coarser k-mesh than usual, and are corrected by the change that r²SCAN shows between the two."], "by_quantity": ["birefringence: r²SCANh, of the electrons alone, at long wavelengths; in size", "refractive index: r²SCANh, of the electrons alone, at long wavelengths"], "in_general": "Perturbation theory gives the electronic permittivity and, except in most magnets, the Born charges. Where it can't take the ground state's functional, another stands in. Harmonic vibrations give the ions' part. Against measurements, r²SCAN's electronic permittivity was typically 5% off (HSE06's 2%), at worst 31% high or 66% low, and the top frequency 3%. Across 120 crystals, r²SCAN's static permittivity was typically 4% off below 20, and 21% above. Our DFT code gives the electrons' response and force constants. A repeat uses VASP. Our own scripts take slopes where runs give only forces or Berry phases, impose symmetry and sum rules, find the modes, and apply Gonze and Lee's formulas."}, "notes": ["Our DFT code calculated the response to a field and the vibrations at Γ by perturbation theory in r²SCANh, for the relaxed crystal. The force constants come from a coarser k-mesh than usual, and are corrected by the change that r²SCAN shows between the two."], "values": {"electronic_permittivity": 3.29, "static_permittivity": 7.3, "refractive_index": 1.813, "birefringence": 0.124, "lowest_optical_vibration_at_Γ_in_cm⁻¹": 97, "highest_vibration_at_Γ_without_the_longitudinal_shift_in_cm⁻¹": 840, "highest_vibration_at_Γ_with_the_longitudinal_shift_in_cm⁻¹": 863}, "structure": {"cell": {"a": 5.464, "c": 5.122}, "sites": [["Li", "2a", 0, 0, 0], ["I", "2b", "1/3", "2/3", 0.0719], ["O", "6c", 0.0975, 0.756, 0.2379]], "relaxed_in": "r²SCANh", "starting_structure": "a measured one from the Crystallography Open Database"}, "notes_on_the_results": {"notes": ["Electronic permittivity ε∞, with the ions held: 3.43 in the plane of a and b and 2.99 along c, with a mean of 3.29. Well below the gap and above the vibrations, the mean gives a refractive index of 1.813, and the birefringence is 0.124, with the lower index for a field along c.", "Born charges in e, as means over directions: Li +1.31 (principal values +1.08, +1.43 and +1.43), I +3.42 (principal values +2.93, +3.67 and +3.67), O −1.58 (principal values −2.48, −1.32 and −0.94). For a shift and a field along c they are +1.08, +2.93 and −1.34.", "Static permittivity, with the ions free and the cell held: 7.96 in the plane of a and b and 6.08 along c, with a mean of 7.33. Of the 4.05 that the ions add to the mean, 1.38 comes from the vibration at 335 cm⁻¹ (kinetic energy 83% O and 11% Li), 0.88 from that at 348 cm⁻¹ (84% Li and 12% O) and 0.70 from that at 367 cm⁻¹ (75% O, 13% I and 12% Li). The lowest vibration that adds 0.1 or more is at 177 cm⁻¹ (92% O), and adds 0.34. The polar vibrations' mean frequency, weighted by what each adds and taken over inverse squares, is 314 cm⁻¹. That leaves out those under 177 cm⁻¹, which together add only 0.06.", "Optical vibrations at Γ, without the longitudinal shift, run from 97 to 840 cm⁻¹, and number 27. The lowest one's kinetic energy is 69% I and 27% O, and the highest one's 93% O. With the field that a long polar wave brings, the highest frequency in any direction is 863 cm⁻¹, and that vibration's kinetic energy is 85% O and 13% I."]}, "run_times": {"this_calculation": ["Our DFT code, r²SCANh DFPT Γ-point phonons with their ground state (10 atoms, 36 k-points): 7.0 min on 16 vCPUs (Intel Xeon).", "Our DFT code, r²SCAN DFPT Γ-point phonons with their ground state (10 atoms, 36 k-points): 92 s on 4 vCPUs (Intel Xeon).", "Our DFT code, r²SCAN DFPT Γ-point phonons with their ground state (10 atoms, 5×5×5 k-mesh): 44 s on 16 vCPUs (AMD EPYC).", "Our DFT code, r²SCANh single point (10 atoms, 3×3×3 k-mesh): 7 s on 16 vCPUs (AMD EPYC).", "Our DFT code, r²SCANh DFPT permittivity and Born charges with their ground state (10 atoms, 3×3×3 k-mesh): 1.9 min on 16 vCPUs (AMD EPYC).", "Together these used 2.7 vCPU-hours."]}}